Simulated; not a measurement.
{"formula": "Cs2Sb4S7", "space_group": "P2_1/c", "property": "electric field gradients and quadrupole couplings", "method": {"name": "r²SCAN+rVV10", "program": "dft", "known_error": "In our tests on 74 crystals, 83 quadrupole couplings of various elements lay typically 10% from the measured ones, and within 25% four times in five, though small ones can be far off."}, "notes": ["The gradients are for atoms at rest. Vzz is the tensor's principal value of largest size. A coupling is the size of eQVzz/h, for the isotope's tabulated quadrupole moment Q (Stone, IAEA, INDC(NDS)-0833, 2021). A site's number counts its element's sites in the structure's order.", "Spin–orbit coupling is left out, which can move the gradients at and beside Sb. In our tests it moved some heavy elements' by next to nothing, and Bi's in Bi₂Se₃ by over half.", "The remaining notes are on the crystal's structure and ground state.", "The gap in r²SCAN+rVV10 is typically 20 to 30% too narrow, by our tests."], "caution": "Some of these results are doubtful; see the notes after them.", "structure": {"cell": {"a": 11.082, "b": 12.292, "c": 11.681, "beta": 99.72}, "sites": [["Cs", "4e", 0.0242, 0.0715, 0.1676], ["Cs", "4e", 0.4584, 0.5471, 0.8093], ["Sb", "4e", 0.1438, 0.1475, 0.5906], ["Sb", "4e", 0.1967, 0.6427, 0.0493], ["Sb", "4e", 0.2976, 0.1395, 0.9483], ["Sb", "4e", 0.3662, 0.6598, 0.4201], ["S", "4e", 0.0932, 0.2037, 0.8953], ["S", "4e", 0.1999, 0.0286, 0.4382], ["S", "4e", 0.2008, 0.7264, 0.8325], ["S", "4e", 0.241, 0.504, 0.2268], ["S", "4e", 0.2626, 0.538, 0.5415], ["S", "4e", 0.3241, 0.2341, 0.1436], ["S", "4e", 0.4127, 0.705, 0.0843]], "relaxed_in": "r²SCAN+rVV10", "starting_structure": "a calculated one from the Materials Project"}, "values": {"sites": {"Cs1": {"Vzz_1e21_V_per_m2": -3.34, "asymmetry": 0.35, "isotope": "133Cs", "quadrupole_coupling_size_MHz": 0.277, "highest_NQR_line_MHz": 0.059}, "Cs2": {"Vzz_1e21_V_per_m2": -5.77, "asymmetry": 0.39, "isotope": "133Cs", "quadrupole_coupling_size_MHz": 0.478, "highest_NQR_line_MHz": 0.101}, "Sb1": {"Vzz_1e21_V_per_m2": -22.1, "asymmetry": 0.37, "Vzz_axis": "at 53° to its shortest bond (to S)", "isotope": "121Sb", "quadrupole_coupling_size_MHz": 291, "highest_NQR_line_MHz": 85.0}, "Sb2": {"Vzz_1e21_V_per_m2": -19.8, "asymmetry": 0.36, "Vzz_axis": "at 52° to its shortest bond (to S)", "isotope": "121Sb", "quadrupole_coupling_size_MHz": 260, "highest_NQR_line_MHz": 76.2}, "Sb3": {"Vzz_1e21_V_per_m2": -31.1, "asymmetry": 0.36, "Vzz_axis": "at 33° to its shortest bond (to S)", "isotope": "121Sb", "quadrupole_coupling_size_MHz": 408, "highest_NQR_line_MHz": 120}, "Sb4": {"Vzz_1e21_V_per_m2": -30.5, "asymmetry": 0.4, "Vzz_axis": "at 39° to its shortest bond (to S)", "isotope": "121Sb", "quadrupole_coupling_size_MHz": 401, "highest_NQR_line_MHz": 117}, "S1": {"Vzz_1e21_V_per_m2": 13.4, "asymmetry": 0.59, "isotope": "33S", "quadrupole_coupling_size_MHz": 22.6, "highest_NQR_line_MHz": 11.9}, "S2": {"Vzz_1e21_V_per_m2": -12.9, "asymmetry": 0.68, "isotope": "33S", "quadrupole_coupling_size_MHz": 21.6, "highest_NQR_line_MHz": 11.6}, "S3": {"Vzz_1e21_V_per_m2": 13.0, "asymmetry": 0.98, "isotope": "33S", "quadrupole_coupling_size_MHz": 21.7, "highest_NQR_line_MHz": 12.5}, "S4": {"Vzz_1e21_V_per_m2": -14.0, "asymmetry": 0.28, "isotope": "33S", "quadrupole_coupling_size_MHz": 23.6, "highest_NQR_line_MHz": 11.9}, "S5": {"Vzz_1e21_V_per_m2": -14.0, "asymmetry": 0.47, "isotope": "33S", "quadrupole_coupling_size_MHz": 23.5, "highest_NQR_line_MHz": 12.2}, "S6": {"Vzz_1e21_V_per_m2": -13.7, "asymmetry": 0.55, "isotope": "33S", "quadrupole_coupling_size_MHz": 23.0, "highest_NQR_line_MHz": 12.1}, "S7": {"Vzz_1e21_V_per_m2": -14.0, "asymmetry": 0.53, "isotope": "33S", "quadrupole_coupling_size_MHz": 23.4, "highest_NQR_line_MHz": 12.3}}}, "ground_state": {"method": "r²SCAN+rVV10", "program": "dft", "energy_above_hull_meV_per_atom": 0, "magnetic_order": "none"}, "notes_on_the_results": {"notes": ["By Löwdin's projections, Sb1's p orbital along the axis of Vzz holds 0.97 electrons, and the two across it 0.74 each on average; Sb3's p orbital along the axis of Vzz holds 1.02 electrons, and the two across it 0.74 each on average; Sb4's p orbital along the axis of Vzz holds 1.03 electrons, and the two across it 0.74 each on average. These counts move charge from anions to cations, so they compare only between sites with like neighbours, and to about 0.03 electron. In our tests such counts followed large changes of a gradient, but not always those of about 10%.", "Where the asymmetry is near 1, Vzz's sign and axis say little.", "The remaining notes are on the crystal's structure and ground state.", "Learned potentials relaxed some other structures of this formula and put them higher, and DFT didn't calculate them, so one may still be lower."]}, "run_times": {"this_property": ["r²SCAN+rVV10 single point with electric field gradients (52 atoms, 36 k-points): 34 s on 16 vCPUs (AMD EPYC).", "r²SCAN+rVV10 single point (52 atoms, 36 k-points): 73 s on 16 vCPUs (AMD EPYC).", "Together these used 29 vCPU-minutes."]}}